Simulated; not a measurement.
{"step": "C2H4* → 2 CH2*", "face": "Ir(111)", "about": "Part of a network of reactions for the thermal atomic layer deposition of Ir on itself. The slab was cut from the crystal at rev-vdW-DF2's lattice (a = 3.859 Å), and is 11.1 Å thick, with its lowest 67% of atoms held. In rev-vdW-DF2's tests of this slab with Cl, CO and an adatom, a finer k-mesh than the energies' moved an energy of adsorption by up to 0.02 eV (1.0%), a wider cell (where the site was the same) by 0.05 eV (2.3%), and more held layers by 0.06 eV (2.9%), where the percentages are of those energies' mean size.", "method": "Plane-wave PAW DFT in our DFT code. rev-vdW-DF2 made the structures and vibrations, from starts that learned potentials proposed, and r²SCAN+rVV10, optB88-vdW and RPBE are single points on those structures. optB88-vdW is close kin to rev-vdW-DF2, so their agreement shows little, and RPBE has no dispersion, so it binds large fragments too weakly. A star marks what is adsorbed. Each fragment is alone in its cell on a clean face, where a film that grows is crowded and rough. Energies are electronic, with no zero-point energy unless they say so. The slab is Ir96, with its lowest 64 atoms held, in a cell of 1.03 nm² by 27.5 Å, with a dipole correction. Its k-mesh is 2×2 shifted for structures and 3×3 shifted for energies, which are extrapolated from a Gaussian smearing of 0.2 eV. Each energy had a search for lower electronic states. rev-vdW-DF2's also tested for a magnet, and the other methods have spin only where it found one. Wavenumbers are with the slab held still, so by the reduced mass the stretch of a bond to one of its atoms is too low, by up to about half where that atom is much the lighter. Reactants and products are each at their lowest found, and apart, from runs that aren't among those timed here. Free molecules and solids were relaxed in rev-vdW-DF2 too, in cells and meshes of their own, and each method has one cutoff for them and the slab. Atoms count as bonded within 1.22 times the sum of their covalent radii plus 0.1 Å, and hollows of different stacking aren't told apart.", "search": "The learned potential PET-MAD began 18 scans and 40 guesses with the bonds half made, and refined the lowest, which it also tried at 24 other places. Another learned potential climbed from 32 copies of the lowest tops. DFT tried 2 of the lowest paths, and a lower one may exist. Moves between sites and conformers are taken to be faster than the step. One calculator jumped between all these structures, which is the likely cause of any warning on its trajectory's energy.", "known_errors": ["Against 15 barriers of small molecules on Ru, Rh, Ir and NiAl, derived from measurements (three are those of functionals that match molecular beams, one of them RPBE), the mean absolute error was 0.41 eV (46% of the mean size) in rev-vdW-DF2, 0.50 (55%) in r²SCAN+rVV10, 0.35 (39%) in optB88-vdW and 0.16 (18%) in RPBE. On average rev-vdW-DF2 put the 7 from the gas 0.56 eV (77%) too low, the 5 splittings on the surface 0.29 eV (31%) too low and the 3 recombinations 0.28 eV (22%) too high. In rev-vdW-DF2, 29 differences between them of over 0.2 eV (0.87 on average) were 58% off, and 86% had the right sign. So rev-vdW-DF2 missed our pass mark (0.2 eV and 25%, with differences under 50% off and 85% right in sign). RPBE met it. Trends between faces are barely tested. No measured case had a halogen, a precursor or a large ligand, or was on Mo or a silicide.", "A random 162 steps were searched again on PET-MAD alone, about three times as hard and from another seed. In rev-vdW-DF2 its top was over 0.1 eV lower (about 14% of a typical barrier) in 24, and that much higher in 11. Only 10 of the lower ones were converged saddles that lead to the products, and those were at most 0.5 eV lower.", "As a test of the program alone, VASP made r²SCAN+rVV10 single points on the same structures for 1099 steps of smaller fragments without spin. Its barriers differed from our DFT code's by a mean 0.004 eV (0.6% of their mean size), and by at most 0.03."], "outcome": "The top is a saddle that was converged on DFT's forces, with a negative curvature along its mode. DFT relaxations from its two sides gave the structures before and after it. Those could stop at 0.05 eV/Å, so either may be a shelf and no true minimum.", "top_above_the_reactants_eV": {"rev-vdW-DF2": 1.45, "r²SCAN+rVV10": 1.45, "optB88-vdW": 1.52, "RPBE": 1.54, "range": "0.09 eV, 6% of their mean size (0.07 eV without RPBE)"}, "top_above_the_free_molecule_eV": {"rev-vdW-DF2": 0.07, "r²SCAN+rVV10": -0.15, "optB88-vdW": 0.17, "RPBE": 0.93, "range": "1.08 eV, 327% of their mean size (0.32 eV without RPBE)", "signs": "differ"}, "reaction_energy_eV": {"rev-vdW-DF2": 0.34, "r²SCAN+rVV10": 0.27, "optB88-vdW": 0.41, "RPBE": 0.42, "range": "0.15 eV, 42% of their mean size (0.14 eV without RPBE)", "signs": "agree"}, "rates": {"about": "By transition-state theory, at kT/h over the highest in free energy of the top and the two sides, with no tunnelling, diffusion or count of equivalent paths. Where two fragments meet, a constant is per site, and is to be multiplied by both coverages. The adsorbate's atoms vibrate harmonically on a rigid slab, with imaginary modes and those under 50 cm⁻¹ raised to that, which understates the entropy of what is loosely bound.", "°C": [200, 300, 400], "forward": {"rev-vdW-DF2_zero_point_change_to_the_top_eV": -0.09, "rev-vdW-DF2_prefactor_over_the_top_at_300_°C_per_s": "8.4e+12", "log10_rate_constant_per_s": {"rev-vdW-DF2": [-1.7, 0.9, 2.8], "r²SCAN+rVV10": [-1.7, 0.9, 2.8], "optB88-vdW": [-2.4, 0.4, 2.3], "RPBE": [-2.6, 0.2, 2.1], "range": [0.9, 0.7, 0.7], "range_without_RPBE": [0.7, 0.5, 0.5]}}, "backward": {"rev-vdW-DF2_zero_point_change_to_the_top_eV": 0.02, "rev-vdW-DF2_prefactor_over_the_top_at_300_°C_per_s": "7.4e+12", "log10_rate_constant_per_s": {"rev-vdW-DF2": [0.7, 2.9, 4.4], "r²SCAN+rVV10": [0.0, 2.2, 3.8], "optB88-vdW": [0.8, 2.9, 4.4], "RPBE": [0.7, 2.8, 4.4], "range": [0.8, 0.7, 0.6], "range_without_RPBE": [0.8, 0.7, 0.6]}}, "from_the_gas": {"about": "Of an ideal gas that is trapped at every collision, and then either leaves or takes this step, on 15 sites a nm².", "collisions_per_site_and_s_at_10_Pa": [15000.0, 14000.0, 13000.0], "log10_chance_per_collision": {"rev-vdW-DF2": [-4.4, -4.2, -4.0], "r²SCAN+rVV10": [-2.1, -2.3, -2.4], "optB88-vdW": [-5.5, -5.1, -4.8], "RPBE": [-13.6, -11.8, -10.5], "range": [11.5, 9.5, 8.1], "range_without_RPBE": [3.4, 2.8, 2.4]}}}, "in_rev-vdW-DF2": {"apart": {"C2H4*": "C to 1 Ir (×2)", "CH2*": "C to 2 Ir"}, "along_the_path": {"before": {"eV_against_the_top_on_the_structures_mesh": -1.3, "parting_C1–C4_Å": 1.42, "bonded": "C to 1 Ir (×2)"}, "top": {"eV_against_the_top_on_the_structures_mesh": 0.0, "parting_C1–C4_Å": 2.07, "bonded": "C to 1 Ir; C to 2 Ir"}, "after": {"eV_against_the_top_on_the_structures_mesh": -1.14, "parting_C1–C4_Å": 2.96, "bonded": "C to 2 Ir (×2)"}}, "at_the_top": {"bonds_to_the_slab_Å": {"C1–Ir(s)": [1.96], "C4–Ir(s)": [2.13, 2.17]}, "own_bonds_Å": {"C1–H2": 1.1, "C1–H3": 1.09, "C4–H5": 1.1, "C4–H6": 1.1}, "bader_charge_e": -0.18, "bader_charges_e": {"C1": -0.17, "H2": 0.07, "H3": 0.07, "C4": -0.26, "H5": 0.06, "H6": 0.06}, "work_function_eV": {"clean": 5.75, "with_it": 5.06}, "d_band_centre_of_the_bonded_atoms_when_clean_eV": -2.13, "largest_move_of_a_slab_atom_Å": 0.16, "wavenumbers_cm-1": "438i 106 165 225 498 577 639 736 780 862 879 949 1335 1356 2949 2986 3035 3088", "structure_Å": "C1 0.00 0.00 2.01; H2 0.22 0.91 2.58; H3 0.18 -0.94 2.54; C4 -2.06 0.04 1.80; H5 -2.18 -0.87 2.39; H6 -2.17 0.96 2.40; Ir(s) -0.65 0.07 0.16; Ir(s) -3.36 0.05 0.10"}}, "notes": ["No barrier was sought between the gas and its adsorbed state."], "run_times": ["a search for a fragment's poses with the learned potential PET-MAD (102 atoms): 135 s on 16 vCPUs (AMD EPYC).", "a search for a step's saddles with the learned potential PET-MAD (102 atoms): 791 s on 16 vCPUs (AMD EPYC).", "rev-vdW-DF2 search for a saddle and its ends in our DFT code, with the learned potential PET-MAD choosing the steps (102 atoms): 1,187 s on 16 vCPUs (Intel Xeon).", "rev-vdW-DF2 relaxation of a slab in our DFT code (96 atoms): 58 s on 16 vCPUs (AMD EPYC).", "rev-vdW-DF2 single point on a slab in our DFT code, with a search for lower electronic states, 3 runs (96 to 102 atoms): 30 to 457 s each on 16 vCPUs (AMD EPYC).", "r²SCAN+rVV10 single point on a slab in our DFT code, with a search for lower electronic states, 2 runs (96 to 102 atoms): 204 to 206 s each on 16 vCPUs (AMD EPYC).", "optB88-vdW single point on a slab in our DFT code, with a search for lower electronic states, 2 runs (96 to 102 atoms): 52 to 87 s each on 16 vCPUs (AMD EPYC).", "RPBE single point on a slab in our DFT code, with a search for lower electronic states, 2 runs (96 to 102 atoms): 39 to 59 s each on 16 vCPUs (AMD EPYC).", "searches for saddles and their ends with a learned potential, and not DFT (102 atoms): 23 s on one shared H100.", "rev-vdW-DF2 force constants of an adsorbate by finite differences in our DFT code (102 atoms): 738 s on 16 vCPUs (AMD EPYC)."]}